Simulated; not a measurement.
{"formula": "PtP2", "space_group": "Pa-3", "property": "surface energy and band edges", "of": {"face": "(1 1 1)", "terminations": ["3 P, with 3 P at 0.73 Å beneath it as cut", "P, with 4 Pt at 0.56 Å beneath it as cut"]}, "method": {"name": "r²SCAN on a slab", "program": "dft"}, "notes": ["The cut breaks 15.9 Pt–P (2.40 Å) and 1.8 P–P (2.18 Å) bonds per nm², for the two new faces together.", "The slab's two sides differ, so its energy and stress are their means, and any pair of numbers is in the order of the terminations.", "The slab is bare and stoichiometric. A learned potential (PET-OMat) chose its cut.", "The values leave out spin–orbit coupling.", "The remaining notes are on the crystal's structure and ground state.", "The gap in r²SCAN is typically 20 to 30% too narrow, by our tests."], "caution": "Some of these results are doubtful; see the notes after them.", "structure": {"cell": {"a": 5.725}, "sites": [["Pt", "4a", 0, 0, 0], ["P", "8c", 0.39, 0.39, 0.39]], "relaxed_in": "r²SCAN", "starting_structure": "a measured one from the Crystallography Open Database", "slab": {"atoms": 72, "thickness_A": 19.8, "surface_cell": {"a": 8.1, "b": 8.1, "gamma": 60.0}}}, "values": {"mean_surface_energy_J_per_m2": null, "ionisation_energy_eV": null, "electron_affinity_eV": null}, "ground_state": {"method": "r²SCAN", "program": "dft", "energy_above_hull_meV_per_atom": 0, "magnetic_order": "none"}, "notes_on_the_results": {"notes": ["As cut, the slab has an electric field inside, from a polar cut or from charge that passes between its sides, and it wasn't relaxed. Another termination of this face needn't have one. Such a field tilts a slab's levels, and makes its energy depend on its thickness. So its figures are unreliable, and none is given as a value.", "The remaining notes are on the crystal's structure and ground state.", "Learned potentials relaxed some other structures of this formula and put them higher, and DFT didn't calculate them, so one may still be lower."], "on_the_method": {"known_error": "None applies, since it gives no value."}}, "run_times": {"this_property": ["The learned potential PET-OMat, first guess at the structure, which DFT may not use (12 atoms): 9 s on 4 vCPUs (Intel Xeon).", "The learned potential PET-OMat, screening and relaxations of candidate slabs, 3 runs (at most 128 atoms): from 1.8 min (1 face) to 4.2 min (8 faces) on 16 vCPUs (AMD EPYC), summing to 8.2 min.", "r²SCAN relaxation in a fixed cell, 7 runs (cell with vacuum): from 14 s (48 atoms, 4 k-points, 6 steps) to 48 s (60 atoms, 12 k-points, 5 steps) on 16 vCPUs (AMD EPYC), summing to 3.0 min.", "r²SCAN single point, 8 runs: from 12 s (12 atoms, 150 k-points) to 83 s (12 atoms, 980 k-points) on 4 vCPUs (AMD EPYC), summing to 4.3 min.", "r²SCAN single point, 11 runs: from 10 s (48 atoms, 9 k-points, cell with vacuum) to 8.9 min (144 atoms, 28 k-points, cell with vacuum) on 16 vCPUs (AMD EPYC), summing to 17 min.", "r²SCAN single point with band energies, 2 runs (cell with vacuum): 67 s (36 atoms, 25 k-points, bands at 28 k-points) and 1.8 min (60 atoms, 20 k-points, bands at 22 k-points) on 16 vCPUs (AMD EPYC).", "r²SCAN single point with band energies, 2 runs (12 atoms, bands at 1 k-point): 8 s (5×5×5 k-mesh) and 8 s (54 k-points) on 4 vCPUs (AMD EPYC).", "HSE06 single point with band energies (12 atoms, 5×5×5 k-mesh, bands at 4 k-points): 19 s on 16 vCPUs (AMD EPYC).", "HSE06 single point, 3 runs (cell with vacuum): from 1.9 min (24 atoms, 9 k-points) to 13 min (48 atoms, 9 k-points) on 16 vCPUs (AMD EPYC), summing to 21 min.", "Together these used 14 vCPU-hours.", "These runs were for 5 cuts of its faces together."]}}